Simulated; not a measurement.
{"formula": "LaSi2", "space_group": "I4_1/amd", "property": "relaxed structure and ground state", "method": {"name": "PBE", "program": "dft", "in_general": "The crystal is relaxed with density functional theory in a plane-wave PAW code, using PBE, a GGA functional, with spin. DFT starts from a learned potential's guess (PET-MAD or PET-OMat) where that lies near the starting structure, and from the starting structure too where the guess goes far. A few collinear magnetic orders are tried wherever a moment survives, and the relaxation keeps the starting symmetry unless such an order lowers it. All this is at 0 K, for perfectly ordered crystals, without zero-point energy, spin–orbit coupling, a Hubbard U or long-range dispersion forces."}, "values": {"volume_Å3_per_atom": 21.78, "density_g_per_cm3": 4.96, "formation_energy_eV_per_atom": -0.664, "band_gap_eV": 0.0, "magnetic_order": "none"}, "structure": {"origin_choice": 2, "cell": {"a": 4.334, "c": 13.91}, "sites": [["La", "4a", 0, 0.75, 0.125], ["Si", "8e", 0, 0.25, 0.2904]], "relaxed_in": "PBE", "starting_structure": "a calculated one from the Materials Project", "before_relaxation": {"space_group": "I4_1/amd", "origin_choice": 2, "cell": {"a": 4.388, "c": 13.61}, "sites": [["La", "4a", 0, 0.75, 0.125], ["Si", "8e", 0, 0.25, 0.2892]]}}, "notes_on_the_results": {"notes": ["Relaxed LaSi₂: space group I4_1/amd, 6 atoms in the primitive cell, 21.78 Å³ per atom, 4.96 g/cm³", "Neighbours: La has 12 Si (4 at 3.16 and 8 at 3.28 Å). Si has 3 Si (1 at 2.35 and 2 at 2.44 Å) and 6 La (2 at 3.16 and 4 at 3.28 Å).", "Formation energy: −0.664 eV per atom, from double hcp La (space group P6_3/mmc) and Si (space group Fd-3m).", "Magnetism: no moments. No lower state came from starting with parallel or opposed spins.", "Band gap (PBE): none, so it is a metal. The density of states at the Fermi level, averaged over about 0.1 eV, is 0.55 per eV per atom."]}, "run_times": {"this_calculation": ["PBE single point, 13 runs: from 3 s (6 atoms, 243 k-points, light settings) to 12 s (6 atoms, 243 k-points, spin-polarised, light settings) on 4 vCPUs, summing to 75 s.", "PBE relaxation (6 atoms, 288 k-points, 5 steps): 6 s on 4 vCPUs (AMD EPYC).", "PBE single point with band energies (6 atoms, 400 k-points, bands at 172 k-points): 18 s on 4 vCPUs (Intel Xeon).", "Together these used 6.6 vCPU-minutes."]}}